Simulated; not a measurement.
{"series": "The ions of Ni(CO)L (L neutral), in the gas", "what_changes": "the ligand L", "about": "These values are gathered from the members' own records, and the series may have further members that aren't given here. A pair of members is compared in the methods that have both. The methods disagree on it if two put it in opposite orders, each by more than any stated margin, and it's otherwise too close to tell if one is within that margin. Signs are counted likewise. A percentage is null where the mean size is within the margin. Agreement between methods doesn't show that they're right.", "quantities": [{"quantity": "the vertical ionisation energy, in eV", "methods_and_checks": ["Single points in PySCF, in a triple-zeta basis with diffuse functions (quadruple zeta for CCSD(T)), on ωB97X-D3(BJ) structures, with a shared spin–orbit shift and, unless the value is vertical, zero-point energy. A member may never have been made. The check that follows covers only the members that are marked as within it. On 24 measured vertical ionisation energies of transition metals' compounds (d⁰ and d¹⁰ halides and oxides, metallocenes and two carbonyls), ωB97M-V is off by a mean of 0.22 eV (2.3%), which passes the limit of 5% that was set beforehand, as do its trends."], "members": [{"member": "Ni(C2H4)(CO) (L = C2H4, ethylene)", "note": "ωB97M-V is 0.52 eV from CCSD(T) for this value, so the main value is unsure. CCSD(T) is unsure, since its triples move it by 0.90 eV for this value. Its own record has more doubts.", "ωB97M-V": 7.23, "PBE0-D3(BJ)": 7.32, "r²SCAN-D4": 7.83, "B2GP-PLYP-D3(BJ)": 8.72, "CCSD(T)": 7.75}, {"member": "Ni(CO)2 (L = CO, carbonyl)", "note": "ωB97M-V is 0.52 eV from CCSD(T) for this value, so the main value is unsure. CCSD(T) is unsure, since its triples move it by 0.98 eV for this value. Its own record has more doubts.", "ωB97M-V": 7.71, "PBE0-D3(BJ)": 7.87, "r²SCAN-D4": 8.44, "B2GP-PLYP-D3(BJ)": 9.28, "CCSD(T)": 8.23}, {"member": "Ni(CO)(N2) (L = N2, dinitrogen)", "note": "ωB97M-V is 0.53 eV from CCSD(T) for this value, so the main value is unsure. CCSD(T) is unsure, since its triples move it by 0.95 eV for this value. Its own record has more doubts.", "ωB97M-V": 7.3, "PBE0-D3(BJ)": 7.48, "r²SCAN-D4": 8.07, "B2GP-PLYP-D3(BJ)": 8.86, "CCSD(T)": 7.83}, {"member": "Ni(CO)(CNMe) (L = CNMe, methyl isocyanide)", "note": "ωB97M-V is 0.54 eV from CCSD(T) for this value, so the main value is unsure. CCSD(T) is unsure, since its triples move it by 0.93 eV for this value. Its own record has more doubts.", "ωB97M-V": 6.35, "PBE0-D3(BJ)": 6.48, "r²SCAN-D4": 7.0, "B2GP-PLYP-D3(BJ)": 7.92, "CCSD(T)": 6.9}, {"member": "Ni(CO)(PF3) (L = PF3, trifluorophosphine)", "note": "ωB97M-V is 0.52 eV from CCSD(T) for this value, so the main value is unsure. CCSD(T) is unsure, since its triples move it by 0.92 eV for this value. Its own record has more doubts.", "ωB97M-V": 7.88, "PBE0-D3(BJ)": 7.96, "r²SCAN-D4": 8.45, "B2GP-PLYP-D3(BJ)": 9.38, "CCSD(T)": 8.4}, {"member": "Ni(CO)(PH3) (L = PH3, phosphine)", "note": "ωB97M-V is 0.45 eV from CCSD(T) for this value, so the main value is unsure. CCSD(T) is unsure, since its triples move it by 0.92 eV for this value. Its own record has more doubts.", "ωB97M-V": 6.74, "PBE0-D3(BJ)": 6.75, "r²SCAN-D4": 7.34, "CCSD(T)": 7.19}, {"member": "Ni(CO)(PMe3) (L = PMe3, trimethylphosphine)", "note": "ωB97M-V is 0.60 eV from CCSD(T) for this value, so the main value is unsure. CCSD(T) is unsure, since its triples move it by 0.93 eV for this value. Its own record has more doubts.", "ωB97M-V": 6.18, "PBE0-D3(BJ)": 6.23, "r²SCAN-D4": 6.72, "B2GP-PLYP-D3(BJ)": 7.77, "CCSD(T)": 6.78}]}, {"quantity": "the adiabatic ionisation energy, in eV", "methods_and_checks": ["Single points in PySCF, in a triple-zeta basis with diffuse functions (quadruple zeta for CCSD(T)), on ωB97X-D3(BJ) structures, with a shared spin–orbit shift and, unless the value is vertical, zero-point energy. A member may never have been made. Each ion has the lowest form that any start reached. Other isomers weren't searched for, and may lie lower. The check that follows covers only the members that are marked as within it. On 23 measured adiabatic ionisation energies of transition metals' compounds (small oxides, carbonyls, Cp compounds and three monofluorides), ωB97M-V is off by a mean of 0.22 eV (2.9%), which passes the limit of 5% that was set beforehand, as do its trends."], "members": [{"member": "Ni(C2H4)(CO) (L = C2H4, ethylene)", "note": "ωB97M-V is 0.65 eV from CCSD(T) for this value, so the main value is unsure. CCSD(T) is unsure, since its triples move it by 1.09 eV for this value. Its own record has more doubts.", "ωB97M-V": 6.74, "PBE0-D3(BJ)": 6.97, "r²SCAN-D4": 7.73, "B2GP-PLYP-D3(BJ)": 8.41, "CCSD(T)": 7.39}, {"member": "Ni(CO)2 (L = CO, carbonyl)", "note": "It's within the check. ωB97M-V is 0.65 eV from CCSD(T) for this value, so the main value is unsure. CCSD(T) is unsure, since its triples move it by 1.19 eV for this value. Its own record has more doubts.", "ωB97M-V": 7.22, "PBE0-D3(BJ)": 7.5, "r²SCAN-D4": 8.31, "B2GP-PLYP-D3(BJ)": 8.99, "CCSD(T)": 7.87}, {"member": "Ni(CO)(N2) (L = N2, dinitrogen)", "note": "ωB97M-V is 0.67 eV from CCSD(T) for this value, so the main value is unsure. CCSD(T) is unsure, since its triples move it by 1.10 eV for this value. Its own record has more doubts.", "ωB97M-V": 7.02, "PBE0-D3(BJ)": 7.32, "r²SCAN-D4": 8.08, "B2GP-PLYP-D3(BJ)": 8.73, "CCSD(T)": 7.7}, {"member": "Ni(CO)(CNMe) (L = CNMe, methyl isocyanide)", "note": "ωB97M-V is 0.69 eV from CCSD(T) for this value, so the main value is unsure. CCSD(T) is unsure, since its triples move it by 1.08 eV for this value. Its own record has more doubts.", "ωB97M-V": 6.12, "PBE0-D3(BJ)": 6.35, "r²SCAN-D4": 7.03, "B2GP-PLYP-D3(BJ)": 7.84, "CCSD(T)": 6.81}, {"member": "Ni(CO)(PF3) (L = PF3, trifluorophosphine)", "note": "ωB97M-V is 0.58 eV from CCSD(T) for this value, so the main value is unsure. CCSD(T) is unsure, since its triples move it by 1.11 eV for this value. Its own record has more doubts.", "ωB97M-V": 7.19, "PBE0-D3(BJ)": 7.34, "r²SCAN-D4": 8.07, "B2GP-PLYP-D3(BJ)": 8.81, "CCSD(T)": 7.77}, {"member": "Ni(CO)(PH3) (L = PH3, phosphine)", "note": "ωB97M-V is 0.67 eV from CCSD(T) for this value, so the main value is unsure. CCSD(T) is unsure, since its triples move it by 1.07 eV for this value. Its own record has more doubts.", "ωB97M-V": 6.41, "PBE0-D3(BJ)": 6.59, "r²SCAN-D4": 7.25, "B2GP-PLYP-D3(BJ)": 8.05, "CCSD(T)": 7.09}, {"member": "Ni(CO)(PMe3) (L = PMe3, trimethylphosphine)", "note": "ωB97M-V is 0.74 eV from CCSD(T) for this value, so the main value is unsure. CCSD(T) is unsure, since its triples move it by 1.07 eV for this value. Its own record has more doubts.", "ωB97M-V": 5.88, "PBE0-D3(BJ)": 6.02, "r²SCAN-D4": 6.64, "B2GP-PLYP-D3(BJ)": 7.6, "CCSD(T)": 6.62}], "agreement": {"margin": 0.05, "all methods": {"on_each_member's_sign": {"agree": 7, "disagree": 0}, "on_each_pair's_order": {"agree": 19, "disagree": 0, "too_close_to_tell": 2}}, "PBE0-D3(BJ) against ωB97M-V": {"on_each_member's_sign": {"agree": 7, "disagree": 0}, "on_each_pair's_order": {"agree": 19, "disagree": 0, "too_close_to_tell": 2}, "mean_difference": 0.216, "mean_absolute_difference_as_percent_of_the_mean_size": 3.2, "mean_absolute_difference_in_changes_between_members_as_percent_of_their_mean_size": 11.7}, "r²SCAN-D4 against ωB97M-V": {"on_each_member's_sign": {"agree": 7, "disagree": 0}, "on_each_pair's_order": {"agree": 19, "disagree": 0, "too_close_to_tell": 2}, "mean_difference": 0.933, "mean_absolute_difference_as_percent_of_the_mean_size": 14.0, "mean_absolute_difference_in_changes_between_members_as_percent_of_their_mean_size": 22.7}, "B2GP-PLYP-D3(BJ) against ωB97M-V": {"on_each_member's_sign": {"agree": 7, "disagree": 0}, "on_each_pair's_order": {"agree": 20, "disagree": 0, "too_close_to_tell": 1}, "mean_difference": 1.69, "mean_absolute_difference_as_percent_of_the_mean_size": 25.4, "mean_absolute_difference_in_changes_between_members_as_percent_of_their_mean_size": 9.7}, "CCSD(T) against ωB97M-V": {"on_each_member's_sign": {"agree": 7, "disagree": 0}, "on_each_pair's_order": {"agree": 20, "disagree": 0, "too_close_to_tell": 1}, "mean_difference": 0.667, "mean_absolute_difference_as_percent_of_the_mean_size": 10.0, "mean_absolute_difference_in_changes_between_members_as_percent_of_their_mean_size": 8.7}}}, {"quantity": "the adiabatic electron affinity, in eV", "methods_and_checks": ["Single points in PySCF, in a triple-zeta basis with diffuse functions (quadruple zeta for CCSD(T)), on ωB97X-D3(BJ) structures, with a shared spin–orbit shift and, unless the value is vertical, zero-point energy. A member may never have been made. Each ion has the lowest form that any start reached. Other isomers weren't searched for, and may lie lower. The check that follows covers only the members that are marked as within it. On 36 measured adiabatic electron affinities of transition metals' compounds (mostly oxides and carbonyls, with only two halides), ωB97M-V is off by a mean of 0.20 eV (9.8%), which passes the limit of 12% that was set beforehand, as do its trends."], "members": [{"member": "Ni(C2H4)(CO) (L = C2H4, ethylene)", "note": "The double hybrid lies 1.59 eV outside the other functionals' range for this value. Either side may be wrong, as where one determinant describes a species badly. In B2GP-PLYP-D3(BJ) the vertical affinity is above the adiabatic one, by up to 1.47 eV in electronic energy, which a method's own lowest structures and states couldn't give. These are single points on ωB97X-D3(BJ)'s, so at least one of the two values is poor there. Its own record has more doubts.", "ωB97M-V": 0.36, "PBE0-D3(BJ)": 0.5, "r²SCAN-D4": 0.59, "B2GP-PLYP-D3(BJ)": -1.23, "CCSD(T)": 0.32}, {"member": "Ni(CO)2 (L = CO, carbonyl)", "note": "It's within the check. The double hybrid lies 1.76 eV outside the other functionals' range for this value. Either side may be wrong, as where one determinant describes a species badly. In the reference determinant of CCSD(T), Ni(CO)2⁻ is a mixture of spins (⟨S²⟩ is 1.10, against 0.75 for a pure doublet), which makes CCSD(T) and B2GP-PLYP-D3(BJ) less sure.", "ωB97M-V": 0.46, "PBE0-D3(BJ)": 0.67, "r²SCAN-D4": 0.78, "B2GP-PLYP-D3(BJ)": -1.3, "CCSD(T)": 0.38}, {"member": "Ni(CO)(N2) (L = N2, dinitrogen)", "note": "The double hybrid lies 1.81 eV outside the other functionals' range for this value. Either side may be wrong, as where one determinant describes a species badly. In the reference determinant of CCSD(T), Ni(CO)(N2)⁻ is a mixture of spins (⟨S²⟩ is 1.18, against 0.75 for a pure doublet), which makes CCSD(T) and B2GP-PLYP-D3(BJ) less sure.", "ωB97M-V": 0.27, "PBE0-D3(BJ)": 0.54, "r²SCAN-D4": 0.77, "B2GP-PLYP-D3(BJ)": -1.54, "CCSD(T)": 0.14}, {"member": "Ni(CO)(CNMe) (L = CNMe, methyl isocyanide)", "note": "In the reference determinant of CCSD(T), Ni(CO)(CNMe)⁻ is a mixture of spins (⟨S²⟩ is 1.22, against 0.75 for a pure doublet), which makes CCSD(T) and B2GP-PLYP-D3(BJ) less sure.", "ωB97M-V": 0.28, "PBE0-D3(BJ)": 0.47, "r²SCAN-D4": 0.66, "B2GP-PLYP-D3(BJ)": -0.21, "CCSD(T)": 0.14}, {"member": "Ni(CO)(PF3) (L = PF3, trifluorophosphine)", "note": "The double hybrid lies 1.48 eV outside the other functionals' range for this value. Either side may be wrong, as where one determinant describes a species badly. In the reference determinant of CCSD(T), Ni(CO)(PF3)⁻ is a mixture of spins (⟨S²⟩ is 0.96, against 0.75 for a pure doublet), which makes CCSD(T) and B2GP-PLYP-D3(BJ) less sure.", "ωB97M-V": 0.64, "PBE0-D3(BJ)": 0.81, "r²SCAN-D4": 0.94, "B2GP-PLYP-D3(BJ)": -0.85, "CCSD(T)": 0.63}, {"member": "Ni(CO)(PH3) (L = PH3, phosphine)", "note": "The lowest form found of Ni(CO)(PH3)⁻ doesn't hold its electron in ωB97M-V."}, {"member": "Ni(CO)(PMe3) (L = PMe3, trimethylphosphine)", "note": "No form of Ni(CO)(PMe3)⁻ was found that holds its electron and lies less than 1 eV above Ni(CO)(PMe3), in ωB97X-D3(BJ) and without zero-point energy."}], "agreement": {"margin": 0.05, "all methods": {"on_each_member's_sign": {"agree": 0, "disagree": 5}, "on_each_pair's_order": {"agree": 3, "disagree": 6, "too_close_to_tell": 1}}, "PBE0-D3(BJ) against ωB97M-V": {"on_each_member's_sign": {"agree": 5, "disagree": 0}, "on_each_pair's_order": {"agree": 7, "disagree": 0, "too_close_to_tell": 3}, "mean_difference": 0.196, "mean_absolute_difference_as_percent_of_the_mean_size": 48.8, "mean_absolute_difference_in_changes_between_members_as_percent_of_their_mean_size": 32.6}, "r²SCAN-D4 against ωB97M-V": {"on_each_member's_sign": {"agree": 5, "disagree": 0}, "on_each_pair's_order": {"agree": 6, "disagree": 2, "too_close_to_tell": 2}, "mean_difference": 0.346, "mean_absolute_difference_as_percent_of_the_mean_size": 86.1, "mean_absolute_difference_in_changes_between_members_as_percent_of_their_mean_size": 67.4}, "B2GP-PLYP-D3(BJ) against ωB97M-V": {"on_each_member's_sign": {"agree": 0, "disagree": 5}, "on_each_pair's_order": {"agree": 5, "disagree": 4, "too_close_to_tell": 1}, "mean_difference": -1.43, "mean_absolute_difference_as_percent_of_the_mean_size": 355.2, "mean_absolute_difference_in_changes_between_members_as_percent_of_their_mean_size": 316.3}, "CCSD(T) against ωB97M-V": {"on_each_member's_sign": {"agree": 5, "disagree": 0}, "on_each_pair's_order": {"agree": 9, "disagree": 0, "too_close_to_tell": 1}, "mean_difference": -0.08, "mean_absolute_difference_as_percent_of_the_mean_size": 19.9, "mean_absolute_difference_in_changes_between_members_as_percent_of_their_mean_size": 38.0}}}, {"quantity": "the peak of the total cross section for ionisation by electrons, in Å²", "methods_and_checks": ["The binary-encounter-Bethe (BEB) model, on PySCF's Hartree–Fock orbitals with its threshold moved to DFT's ionisation energy, or on G₀W₀'s levels from ωB97X-D3(BJ). Both have core potentials beyond Ne. On 1 measured peak cross section of a transition metal's compound, BEB on Hartree–Fock's levels is off by 0.30 Å² (2.0%), but that is too few to judge."], "members": [{"member": "Ni(C2H4)(CO) (L = C2H4, ethylene)", "BEB on Hartree–Fock's levels": 11.3, "BEB on G₀W₀'s levels": 13.7}, {"member": "Ni(CO)2 (L = CO, carbonyl)", "BEB on Hartree–Fock's levels": 8.68, "BEB on G₀W₀'s levels": 10.8}, {"member": "Ni(CO)(N2) (L = N2, dinitrogen)", "BEB on Hartree–Fock's levels": 8.8, "BEB on G₀W₀'s levels": 11.2}, {"member": "Ni(CO)(CNMe) (L = CNMe, methyl isocyanide)", "BEB on Hartree–Fock's levels": 12.4, "BEB on G₀W₀'s levels": 15.6}, {"member": "Ni(CO)(PF3) (L = PF3, trifluorophosphine)", "BEB on Hartree–Fock's levels": 11.2, "BEB on G₀W₀'s levels": 13.8}, {"member": "Ni(CO)(PH3) (L = PH3, phosphine)", "BEB on Hartree–Fock's levels": 10.8, "BEB on G₀W₀'s levels": 13.5}, {"member": "Ni(CO)(PMe3) (L = PMe3, trimethylphosphine)", "BEB on Hartree–Fock's levels": 18.3, "BEB on G₀W₀'s levels": 22.3}], "agreement": {"BEB on G₀W₀'s levels against BEB on Hartree–Fock's levels": {"on_each_member's_sign": {"agree": 7, "disagree": 0}, "on_each_pair's_order": {"agree": 20, "disagree": 1}, "mean_difference": 2.77, "mean_absolute_difference_as_percent_of_the_mean_size": 23.8, "mean_absolute_difference_in_changes_between_members_as_percent_of_their_mean_size": 20.6}}}, {"quantity": "the mean static electronic polarisability, in Å³", "methods_and_checks": ["ωB97M-V without its VV10 term, in PySCF, with all electrons in x2c-TZVPPall and diffuse functions. The polarisability is the electronic part alone, from the dipole in small static fields. The check that follows covers only the members that are marked as within it. On 16 measured polarisabilities (of hydrides, halides, three metallocenes and OsO4), ωB97M-V is off by a mean of 0.31 Å³ (3.6%), which passes the limit of 6% that was set beforehand, as do its trends."], "members": [{"member": "Ni(C2H4)(CO) (L = C2H4, ethylene)", "ωB97M-V": 10.6}, {"member": "Ni(CO)2 (L = CO, carbonyl)", "ωB97M-V": 9.26}, {"member": "Ni(CO)(N2) (L = N2, dinitrogen)", "ωB97M-V": 9.82}, {"member": "Ni(CO)(CNMe) (L = CNMe, methyl isocyanide)", "ωB97M-V": 13.4}, {"member": "Ni(CO)(PF3) (L = PF3, trifluorophosphine)", "ωB97M-V": 10.5}, {"member": "Ni(CO)(PH3) (L = PH3, phosphine)", "ωB97M-V": 11.8}, {"member": "Ni(CO)(PMe3) (L = PMe3, trimethylphosphine)", "ωB97M-V": 17.5}]}]}